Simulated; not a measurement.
{"formula": "Li2AlO(BO3)", "space_group": "P2_1/c", "property": "lattice thermal conductivity", "of": {"temperature_K": 600}, "method": {"name": "the phonons' Boltzmann equation with three-phonon, four-phonon and isotope scattering, and wave-like tunnelling between branches, on forces from r²SCAN", "program": "The DFT code, phono3py 4.13 and FourPhonon 1.3, with our own scripts for the force constants", "known_error": "In our test of r²SCAN near 300 K on 7 crystals with such strongly damped phonons, it was typically a factor of 1.4 from the measured value, and mostly too low."}, "notes": ["The conductivity is a mean over directions, for the perfect lattice as it is at 0 K, whether or not that survives to this temperature.", "The force constants were fitted to the forces in 70 randomly displaced supercells, with Born charges found by perturbation theory with r²SCAN.", "The strongest bonds set the cubic forces' share, which says little of a loosely held atom.", "The carriers' medians are weighted by the heat that each mode carries, and that of the free path needn't be the product of the other two. These medians follow whichever modes still carry the heat, so more scattering can raise them.", "Branches are counted from the lowest at each wavevector.", "The phonons' mesh has 147 wavevectors, and a listed mode's share of the heat is that of all its equivalent wavevectors together. The modes nearest Γ also stand for the longer waves that the mesh misses, so their shares, and those of the lowest frequencies, depend on the mesh. The four-phonon rates are sampled at random, so the lifetime and share of a mode that is scattered mostly that way can be far off.", "Tunnelling between branches is in the conductivity, and is left out of the shares of the heat and of the medians.", "An element's sites are numbered in the order in which the structure lists them.", "Wavevectors q are in the reciprocal axes of the conventional cell.", "The remaining notes are on the crystal's structure and ground state.", "The gap in r²SCAN is typically 20 to 30% too narrow, by our tests."], "caution": "Some of these results are doubtful; see the notes after them.", "values": {"conductivity_W_per_m_K": 3.9, "conductivity_by_axis_W_per_m_K": {"a": 3.1, "b": 4.7, "c": 3.6}, "principal_conductivities_W_per_m_K": [2.7, 4.1, 4.7], "isotopically_pure_conductivity_W_per_m_K": 3.9, "conductivity_in_100_nm_grains_W_per_m_K": 3.2, "conductivity_by_axis_within_one_100_nm_grain_W_per_m_K": {"a": 2.5, "b": 3.9, "c": 3.1}, "frequency_below_which_heat_is_carried_in_100_nm_grains_cm-1": {"50%": 84, "90%": 249}, "percent_of_heat_by_the_lowest_three_branches_in_100_nm_grains": 71, "lattice_thermal_diffusivity_mm2_per_s": 1.1, "isochoric_heat_capacity_MJ_per_m3_K": 3.49, "heat_carriers": {"median_free_path_nm": 19, "median_speed_km_per_s": 3.9, "median_lifetime_ps": 4.2, "percent_of_heat_capacity_that_carries_half_the_heat": 0.51}, "frequency_below_which_heat_is_carried_cm-1": {"50%": 73, "90%": 201}, "percent_of_heat_by_frequency_cm-1": {"0 to 50": 26, "50 to 100": 47, "100 to 150": 14, "150 to 200": 4, "200 to 250": 2, "250 to 300": 1, "300 to 350": 1, "350 to 400": 1, "over 400": 4}, "percent_of_heat_by_branch": {"1": 32, "2": 29, "3": 16, "4": 3, "5": 4, "6": 1, "7 to 96": 15}, "modes_that_carry_the_most_heat": [{"branch": 2, "at": "q = (1/7, 0, 0)", "equivalent_wavevectors": 2, "frequency_cm-1": 33, "speed_km_per_s": 4.2, "lifetime_ps": 30, "percent_of_heat": 4.2}, {"branch": 1, "at": "q = (0, 1/7, 1/3)", "equivalent_wavevectors": 4, "frequency_cm-1": 56, "speed_km_per_s": 3.9, "lifetime_ps": 13, "percent_of_heat": 4.0}, {"branch": 3, "at": "q = (1/7, 0, 0)", "equivalent_wavevectors": 2, "frequency_cm-1": 57, "speed_km_per_s": 8.7, "lifetime_ps": 6.4, "percent_of_heat": 3.9}, {"branch": 2, "at": "q = (0, 1/7, 0)", "equivalent_wavevectors": 2, "frequency_cm-1": 44, "speed_km_per_s": 4.6, "lifetime_ps": 15, "percent_of_heat": 3.6}, {"branch": 2, "at": "q = (1/7, 1/7, 0)", "equivalent_wavevectors": 4, "frequency_cm-1": 59, "speed_km_per_s": 5.1, "lifetime_ps": 7.5, "percent_of_heat": 3.5}, {"branch": 1, "at": "q = (0, 1/7, 0)", "equivalent_wavevectors": 2, "frequency_cm-1": 40, "speed_km_per_s": 4.2, "lifetime_ps": 17, "percent_of_heat": 3.4}, {"branch": 1, "at": "q = (1/7, 1/7, 0)", "equivalent_wavevectors": 4, "frequency_cm-1": 40, "speed_km_per_s": 4.0, "lifetime_ps": 10, "percent_of_heat": 3.0}, {"branch": 2, "at": "q = (0, 1/7, 1/3)", "equivalent_wavevectors": 4, "frequency_cm-1": 72, "speed_km_per_s": 4.8, "lifetime_ps": 6.0, "percent_of_heat": 2.8}], "heat_capacity_weighted_anharmonic_linewidth_percent_of_frequency": 4.8, "cubic_forces_at_classical_thermal_displacements_percent_of_harmonic": 21, "four_phonon_percent_of_heat_carrying_phonons_scattering": 19, "tunnelling_percent_of_conductivity": 25}, "structure": {"cell": {"a": 6.282, "b": 5.049, "c": 10.27, "beta": 95.79}, "sites": [["Li", "4e", 0.1061, 0.1368, 0.2882], ["Li", "4e", 0.2257, 0.1714, 0.5721], ["Al", "4e", 0.4988, 0.6489, 0.658], ["B", "4e", 0.2013, 0.6773, 0.4409], ["O", "4e", 0.0505, 0.7022, 0.8598], ["O", "4e", 0.2642, 0.087, 0.9206], ["O", "4e", 0.3026, 0.6942, 0.0495], ["O", "4e", 0.3992, 0.1441, 0.2157]], "relaxed_in": "r²SCAN", "starting_structure": "a measured one from the Crystallography Open Database"}, "ground_state": {"method": "r²SCAN", "program": "dft", "energy_above_hull_meV_per_atom": 13, "magnetic_order": "none"}, "notes_on_the_results": {"notes": ["The direction of the lowest principal value lies 31° from a.", "The conductivity would be 20% higher without four-phonon scattering, and unchanged in the relaxation-time approximation.", "Our own correction for the longest sound waves, which phono3py's mesh samples poorly, gives 15% of the conductivity.", "The grains' walls are taken to scatter every phonon. The conductivity in grains includes 0.96 W/(m K) of tunnelling, which was calculated again with the walls' scattering added to the modes' widths. The values by axis within one grain include tunnelling.", "Tunnelling isn't calculated again for the mean values without four-phonon scattering and with one isotope of each element, but is held at 0.96 W/(m K).", "By the fitted force constants, the lowest optical mode at Γ is 101 cm⁻¹, with 66% of its kinetic energy on O (26% on O4 and 25% on O1), 19% on Al and 13% on Li; and the lowest mode of the waves that double the cell, at q = (0, 0, 1/2), is 65 cm⁻¹, with 56% of its kinetic energy on O (17% on O3 and 15% on O1), 25% on Al and 10% on Li. A mode can be low because its atoms are heavy, so these shares needn't show which atom is held most loosely.", "At 600 K its phonons are strongly damped. Heat then also shifts their frequencies, which is left out, and can change the value by a third or more.", "A separate calculation of its harmonic spectrum, by frozen waves, found no imaginary mode at its own wavevectors."]}, "run_times": {"this_property": ["Drawing of randomly displaced supercells: 5 s on 4 vCPUs (AMD EPYC).", "r²SCAN single point, 74 runs: from 7 s (96 atoms, 4 k-points) to 24 s (160 atoms, 4 k-points) on 16 vCPUs (AMD EPYC), summing to 15 min.", "r²SCAN DFPT permittivity and Born charges with their ground state (32 atoms, 32 k-points, further k-points of its own for the field's response): 16 s on 16 vCPUs (AMD EPYC).", "phono3py and FourPhonon, phonon Boltzmann transport with three-phonon scattering and randomly sampled four-phonon processes, after a fit of force constants to given forces (32 atoms, 147 three-phonon q-points): 11 min on 16 vCPUs (AMD EPYC).", "Together these used 6.9 vCPU-hours."]}}